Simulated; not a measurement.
{"formula": "RbAlAs2O7", "space_group": "P-1", "property": "Bader charges", "method": {"name": "r²SCAN, with Bader's analysis of the density", "program": "our DFT code", "known_error": "In our tests on over 100 crystals, our DFT code's and VASP's mean charges of an element differed by 0.01 e in the median, and by about 0.3 e at most, in perchlorates, where our DFT code's match a calculation with all the electrons."}, "notes": ["Sites are numbered by element in the order of the structure's list, and are given only where an element's atoms differ by 0.05 e or more.", "A Bader charge is not an oxidation state: in a salt it's usually smaller, and in an alloy it also counts how the atoms share the space.", "Our own script averages the atoms' charges, and gives any maximum of the density on a bond between two like atoms of a non-metal or metalloid to those atoms.", "The remaining notes are on the crystal's structure and ground state.", "The gap in r²SCAN is typically 20 to 30% too narrow, by our tests."], "values": {"mean_charges_e": {"Rb": 0.89, "Al": 2.62, "As": 2.86, "O": -1.32}, "charges_of_unlike_sites_e": {"O1": -1.34, "O2": -1.32, "O3": -1.21, "O4": -1.35, "O5": -1.33, "O6": -1.34, "O7": -1.34}, "mean_basin_volumes_Å3": {"Rb": 25.6, "Al": 3.2, "As": 7.6, "O": 15.5}}, "structure": {"cell": {"a": 6.264, "b": 6.351, "c": 8.261, "alpha": 96.6, "beta": 103.98, "gamma": 102.7}, "sites": [["Rb", "1a", 0, 0, 0], ["Rb", "1b", 0, 0, 0.5], ["Al", "2i", 0.3762, 0.6859, 0.2288], ["As", "2i", 0.1766, 0.472, 0.8139], ["As", "2i", 0.4919, 0.2427, 0.3364], ["O", "2i", 0.0909, 0.677, 0.2712], ["O", "2i", 0.2258, 0.6457, 0.9922], ["O", "2i", 0.2238, 0.6381, 0.66], ["O", "2i", 0.3272, 0.3791, 0.2231], ["O", "2i", 0.3356, 0.2925, 0.8141], ["O", "2i", 0.4221, 0.9896, 0.2283], ["O", "2i", 0.4705, 0.2538, 0.5333]], "relaxed_in": "r²SCAN", "starting_structure": "a measured one from the Crystallography Open Database"}, "ground_state": {"method": "r²SCAN", "program": "our DFT code", "energy_above_hull_meV_per_atom": 0, "magnetic_order": "none"}, "run_times": {"this_property": ["Our DFT code, r²SCAN single point with Bader charges (22 atoms, 120 k-points): 15 s on 16 vCPUs (AMD EPYC)."]}}